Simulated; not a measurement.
{"step": "MoOCl4* → MoOCl3* + Cl*", "covered_by": "O*, 12 in the cell, or 10.7 a nm²", "face": "Mo(110)", "about": "Part of a network of reactions for the thermal atomic layer deposition of Mo on itself. The slab was cut from the crystal at rev-vdW-DF2's lattice (a = 3.149 Å), and is 6.7 Å thick, with its lowest 50% of atoms held. In rev-vdW-DF2's tests of this slab with Cl, CO and an adatom, a finer k-mesh than the energies' moved an energy of adsorption by up to 0.03 eV (1.5%), a wider cell (where the site was the same) by 0.02 eV (0.8%), and more held layers by 0.02 eV (0.9%), where the percentages are of those energies' mean size. ", "method": "Plane-wave PAW DFT in our DFT code. rev-vdW-DF2 made the structures and vibrations, from starts that learned potentials proposed, and r²SCAN+rVV10, optB88-vdW and RPBE are single points on those structures. optB88-vdW is close kin to rev-vdW-DF2, so their agreement shows little. RPBE has no dispersion, so it binds large fragments too weakly, to the slab and to each other. A star marks what is adsorbed. Energies are electronic, with no zero-point energy unless they say so. PET-MAD ran with D3 dispersion. The slab is Mo64, with its lowest 32 atoms held, in a cell of 1.12 nm² by 25 Å, with a dipole correction. Its k-mesh is 2×2 shifted for structures and 3×3 for energies, which are extrapolated from a Gaussian smearing of 0.2 eV. Each energy had a search for lower electronic states. rev-vdW-DF2's also tested for a magnet, and the other methods have spin only where it found one. In a bond or a structure the slab's atoms are marked (s) and the layer's (l), and z is from the slab's highest atom under the layer alone. Atoms count as bonded within 1.22 times the sum of their covalent radii plus 0.1 Å, and hollows of different stacking aren't told apart. Wavenumbers are with the slab held still, so by the reduced mass the stretch of a bond to one of its atoms is too low, by up to about half where that atom is much the lighter. The layer is held still too, so the stretch of a heavy atom's bond to one of its light atoms can be several times too low. The layer's copies are spectators, and whatever the equation names is added to them. Every structure has that same count, which stay whole on the slab but are arranged anew, and its energy is taken against the layer alone, as its own search arranged it, which needn't be the lowest way. What is added can squeeze the spectators into the rest of a small cell, which can cost more than on a wide face at this coverage. Only a metal atom that is added, bare or in a complex, may bond to spectators, and not if one of its ligands is their like. Any other bond to one counts as another species, and so as another step. Whether such a layer would form, or last at a process's temperature, isn't tested here. Each reactant and product is at its lowest found, in a cell of its own with the whole layer. But MoOCl4* was sought by landing the free molecule, so a lower form may lie behind a barrier. A path may pass through such a form, and the values still count from the given one.", "the_layer_alone_in_rev-vdW-DF2": {"copies_by_their_bonds": {"O to 3 Mo": 11, "O to 4 Mo": 1}}, "search": "The learned potential PET-MAD began 18 scans and 40 guesses with the bonds half made, tried tops in 80 further arrangements of the spectators, and refined the lowest. Another search began from a low pose of MoOCl4* that DFT had relaxed, and DFT also tried pulling that apart. DFT tried only the lowest few paths, and a lower one may exist. Moves between sites, of the spectators too, are taken to be faster than the step.", "known_errors": ["Against 15 barriers of small molecules on Ru, Rh, Ir and NiAl, derived from measurements (three are those of functionals that match molecular beams, one of them RPBE), the mean absolute error was 0.41 eV (46% of the mean size) in rev-vdW-DF2, 0.50 (55%) in r²SCAN+rVV10, 0.35 (39%) in optB88-vdW and 0.16 (18%) in RPBE. On average rev-vdW-DF2 put the 7 from the gas 0.56 eV (77%) too low, the 5 splittings on the surface 0.29 eV (31%) too low and the 3 recombinations 0.28 eV (22%) too high. In rev-vdW-DF2, 29 differences between them of over 0.2 eV (0.87 on average) were 58% off, and 86% had the right sign. So rev-vdW-DF2 missed our pass mark (0.2 eV and 25%, with differences under 50% off and 85% right in sign). RPBE met it. Trends between faces are barely tested. No measured case had a halogen, a precursor or a large ligand, or was on Mo or a silicide.", "In all 26 whole reactions that were checked against tabulated enthalpies (of metal halides, carbonyls and RuO₄), all four methods put the way from the gaseous precursor to the film too far uphill, by a mean 1.6 to 1.9 eV a molecule (47% to 57% of the mean size). Their spread doesn't show this error, and how it's shared among the steps is unknown.", "That check is of clean faces. Among spectators only two values were checked, water's binding among O on Ru and CO's barrier to burning among O on Rh (with 0.44 of a layer, against the measured 0.5), and the mean absolute error was 0.18 eV (20% of the mean size) in rev-vdW-DF2, 0.33 (37%) in r²SCAN+rVV10, 0.18 (21%) in optB88-vdW and 0.27 (30%) in RPBE. These are too few for a pass.", "A lower arrangement may exist. A fragment that is no step's reactant has seldom had such a start.", "Of 161 random states and tops on covered faces, a search twice as long from another seed found one lower by over 0.1 eV for 29 (18%), by 1.12 eV at most, and only a higher one for 25. It found one for 1 of the 2 that had none.", "In 14 random cases with no spin in the narrower cells, VASP's r²SCAN+rVV10 gave the saddles' heights over their two ends within 0.008 eV of this program's on average (1.0% of their mean size), and 0.04 eV at worst."], "outcome": "The top is a saddle that was converged on DFT's forces, with a negative curvature along its mode. DFT relaxations from its two sides gave the structures before and after it. Those could stop at 0.05 eV/Å, so either may be a shelf and no true minimum.", "top_above_the_reactants_eV": {"covered": {"rev-vdW-DF2": 0.48, "r²SCAN+rVV10": 0.75, "optB88-vdW": 0.51, "RPBE": 0.47, "range": "0.28 eV, 51% of their mean size (0.27 eV without RPBE)"}, "clean": {"rev-vdW-DF2": 0.0, "r²SCAN+rVV10": 0.0, "optB88-vdW": 0.0, "RPBE": 0.0}}, "top_above_the_free_molecule_eV": {"covered": {"r²SCAN+rVV10": -2.94, "optB88-vdW": -2.42, "RPBE": -0.05, "signs": "agree"}, "clean": {"rev-vdW-DF2": -6.07, "r²SCAN+rVV10": -6.8, "optB88-vdW": -5.98, "RPBE": -3.89}}, "top_above_the_products_eV": {"covered": {"rev-vdW-DF2": 2.02, "r²SCAN+rVV10": 2.23, "optB88-vdW": 1.93, "RPBE": 1.84, "range": "0.39 eV, 19% of their mean size (0.30 eV without RPBE)"}, "clean": {"rev-vdW-DF2": 1.06, "r²SCAN+rVV10": 1.1, "optB88-vdW": 1.06, "RPBE": 0.88}}, "reaction_energy_eV": {"covered": {"rev-vdW-DF2": -1.54, "r²SCAN+rVV10": -1.48, "optB88-vdW": -1.43, "RPBE": -1.37, "range": "0.17 eV, 12% of their mean size (0.11 eV without RPBE)", "signs": "agree"}, "clean": {"rev-vdW-DF2": -1.06, "r²SCAN+rVV10": -1.11, "optB88-vdW": -1.06, "RPBE": -0.89}}, "rise_of_the_top_from_the_clean_face_eV": {"rev-vdW-DF2": 3.57, "r²SCAN+rVV10": 3.85, "optB88-vdW": 3.56, "RPBE": 3.84, "range": "0.29 eV, 8% of their mean size (0.29 eV without RPBE)", "signs": "agree"}, "entrance": "PET-MAD pressed the molecule through the layer onto the slab and lifted it off in several ways, and DFT relaxed only the highest point of the lowest one or two, with the height of its centre held and springs that keep its bonds from stretching far, which can raise it. A point whose layer then moved by over 0.8 Å is passed over, so the easiest way in may be lower. It lay 2.5 Å from the slab, and at -1.63 eV against the free molecule in rev-vdW-DF2. So no clear barrier over the gas was seen, but the potential may hide one further in. The layer moved by up to 0.5 Å in that relaxation, so a point further in may lie higher.", "rates": {"about": "By transition-state theory, at kT/h over the highest in free energy of the top and the two sides, with no tunnelling, diffusion or count of equivalent paths. Where two fragments meet, a constant is per site, and is to be multiplied by both coverages. The adsorbate's atoms vibrate harmonically on a rigid slab, with imaginary modes and those under 50 cm⁻¹ raised to that, which understates the entropy of what is loosely bound. They leave out the layer's own vibrations and the entropy of its arrangements.", "°C": [200, 300, 400], "forward": {"rev-vdW-DF2_zero_point_change_to_the_top_eV": -0.01, "rev-vdW-DF2_prefactor_over_the_top_at_300_°C_per_s": "1.9e+12", "log10_rate_constant_per_s": {"rev-vdW-DF2": [7.2, 8.1, 8.7], "r²SCAN+rVV10": [4.4, 5.8, 6.7], "optB88-vdW": [7.0, 7.9, 8.6], "RPBE": [7.3, 8.2, 8.8], "range": [2.9, 2.4, 2.1], "range_without_RPBE": [2.8, 2.3, 2.0]}}, "backward": {"rev-vdW-DF2_zero_point_change_to_the_top_eV": 0.0, "rev-vdW-DF2_prefactor_over_the_top_at_300_°C_per_s": "3.8e+12", "log10_rate_constant_per_s": {"rev-vdW-DF2": [-8.9, -5.2, -2.5], "r²SCAN+rVV10": [-11.2, -7.0, -4.1], "optB88-vdW": [-8.0, -4.4, -1.8], "RPBE": [-7.0, -3.6, -1.2], "range": [4.2, 3.4, 2.9], "range_without_RPBE": [3.2, 2.6, 2.3]}}, "from_the_gas": {"about": "Of an ideal gas that is trapped at every collision, and then either leaves or takes this step, on 15 sites a nm². It assumes a free way to where the path begins, which may be a ready hole in the layer, so the real chance may be orders of magnitude lower.", "collisions_per_site_and_s_at_10_Pa": [5100.0, 4600.0, 4300.0], "log10_chance_per_collision_if_the_way_in_is_free": {"rev-vdW-DF2": [0.0, 0.0, 0.0], "r²SCAN+rVV10": [0.0, 0.0, 0.0], "optB88-vdW": [0.0, 0.0, 0.0], "RPBE": [-6.0, -5.9, -5.8], "range": [6.0, 5.9, 5.8], "range_without_RPBE": [0.0, 0.0, 0.0]}}}, "in_rev-vdW-DF2": {"apart": {"MoOCl4*": "Mo to 2 Mo; Cl to 2 Mo; Cl to 3 Mo; O to 3 Mo", "MoOCl3*": "Mo to 4 Mo; Cl to 3 Mo; Cl to 2 Mo; O to 3 Mo", "Cl*": "Cl to 3 Mo"}, "along_the_path": {"before": {"eV_against_the_top_on_the_structures_mesh": -0.06, "parting_Mo1–Cl2_Å": 2.59, "bonded": "Mo to 3 Mo; Cl to 2 Mo; Cl to 3 Mo; O to 2 Mo"}, "top": {"eV_against_the_top_on_the_structures_mesh": 0.0, "parting_Mo1–Cl2_Å": 2.95, "bonded": "Mo to 3 Mo; Cl to 2 Mo (×2); O to 2 Mo"}, "after": {"eV_against_the_top_on_the_structures_mesh": -0.15, "parting_Mo1–Cl2_Å": 3.65, "bonded": "Mo to 3 Mo; Cl to 3 Mo (×2); O to 3 Mo"}}, "at_the_top": {"bonds_to_the_slab_Å": {"Mo1–Mo(s)": [2.63, 3.18, 3.21], "Cl2–Mo(s)": [2.45, 2.52], "Cl5–Mo(s)": [2.46, 2.6], "O6–Mo(s)": [2.09, 2.2]}, "own_bonds_Å": {"Mo1–Cl2": 2.95, "Mo1–Cl3": 2.26, "Mo1–Cl4": 2.31, "Mo1–Cl5": 2.54, "Mo1–O6": 1.91}, "bader_charge_e": -1.24, "bader_charges_e": {"Mo1": 1.47, "Cl2": -0.47, "Cl3": -0.37, "Cl4": -0.43, "Cl5": -0.44, "O6": -1.0}, "work_function_eV": {"the_layer_alone": 5.94, "with_it": 6.23}, "wavenumbers_cm-1": "77i 51 69 80 119 126 131 178 190 214 233 265 275 296 357 386 392 562", "to_the_nearest_spectators_Å": ["Cl5–O(l) 2.70", "Cl3–O(l) 2.82", "Cl5–O(l) 2.88"], "structure_Å": "Mo1 0.00 0.00 2.32; Cl2 2.89 -0.49 1.96; Cl3 -0.22 -1.95 3.43; Cl4 1.07 0.95 4.14; Cl5 -0.19 2.51 1.97; O6 -1.73 0.00 1.51; Mo(s) 0.16 -2.03 -0.17; Mo(s) -0.62 0.49 -0.19; Mo(s) 2.03 0.63 -0.05; Mo(s) 2.89 -1.98 -0.08; Mo(s) -1.51 3.16 0.00; Mo(s) 1.21 3.19 -0.11; Mo(s) -3.31 0.56 0.08; O(l) -1.18 4.86 1.10; O(l) -1.26 -2.95 1.01; O(l) 2.54 2.28 1.07"}}, "notes": ["On the clean face, the saddle's mode hardly changes the reacting Mo–Cl distance, so it's mainly another motion, such as a turn, a slide or an approach to the slab."], "doubts": ["Some of these results are doubtful; see the notes after them."], "notes_on_the_results": {"doubts": ["MoOCl4* has a pose 0.22 eV lower in rev-vdW-DF2 that counts as broken, though its Mo–Cl distance is only 3.20 Å, so its energy depends on where a bond is taken to end.", "In rev-vdW-DF2 3 of 5 starts of MoOCl4* didn't stay as they were. The lowest of those became MoOCl3* + Cl*, 0.22 eV below the given state, which may be short-lived.", "On PET-MAD 22 of 56 starts of MoOCl4* broke up, so it may split where it reaches the slab, as most of those starts put it in a ready hole in the layer. Its state is only the lowest that stayed whole.", "In rev-vdW-DF2 2 of 4 starts of MoOCl4* on the clean face didn't stay as they were. The lowest of those became MoOCl2* + 2 Cl*, 1.17 eV below the given state, which may be short-lived.", "On PET-MAD 63 of 64 starts of MoOCl4* on the clean face broke up, so it may split as it lands. Its state is only the lowest that stayed whole.", "In rev-vdW-DF2 1 of 6 starts of MoOCl3* didn't stay as they were. The lowest of those became MoOCl2* + Cl*, 0.58 eV above the given state, which may be short-lived.", "On PET-MAD 14 of 56 starts of MoOCl3* broke up, so it may split where it reaches the slab, as most of those starts put it in a ready hole in the layer. Its state is only the lowest that stayed whole.", "In MoOCl3* one Mo–Cl bond is 2.95 Å, against another's 2.27, so that ligand has nearly left.", "In rev-vdW-DF2 1 of 5 starts of MoOCl3* on the clean face didn't stay as they were. The lowest of those became MoOCl2* + Cl*, 0.23 eV below the given state, which may be short-lived.", "On PET-MAD 60 of 64 starts of MoOCl3* on the clean face broke up, so it may split as it lands. Its state is only the lowest that stayed whole."]}, "run_times": ["a search for a fragment's layers with the learned potential PET-MAD (89 atoms): 1,288 s on 16 vCPUs (AMD EPYC).", "anneals by molecular dynamics, and relaxations with a learned potential, and not DFT (76 atoms): 125 s on one shared H100.", "relaxations with a learned potential, and not DFT (76 atoms): 2 s on one shared H100.", "rev-vdW-DF2 relaxation of a slab in our DFT code, 5 runs (76 atoms): 40 to 102 s each on 16 vCPUs (AMD EPYC).", "rev-vdW-DF2 single point on a slab in our DFT code, with a search for lower electronic states, 4 runs (76 to 82 atoms): 20 to 426 s each on 16 vCPUs (AMD EPYC).", "a search for a fragment's poses with the learned potential PET-MAD (70 atoms): 375 s on 16 vCPUs (AMD EPYC).", "a search for a step's saddles with the learned potential PET-MAD, 3 runs (70 to 82 atoms): 539 to 1,965 s each on 16 vCPUs (AMD EPYC, Intel Xeon).", "a search for a fragment's poses among spectators with the learned potential PET-MAD (82 atoms): 477 s on 16 vCPUs (AMD EPYC).", "rev-vdW-DF2 search for a saddle and its ends in our DFT code, with the learned potential PET-MAD choosing the steps, 3 runs (82 atoms): 1,086 to 16,094 s each on 16 vCPUs (AMD EPYC, Intel Xeon).", "r²SCAN+rVV10 single point on a slab in our DFT code, with a search for lower electronic states, 2 runs (76 to 82 atoms): 150 to 342 s each on 16 vCPUs (AMD EPYC, Intel Xeon).", "optB88-vdW single point on a slab in our DFT code, with a search for lower electronic states, 2 runs (76 to 82 atoms): 67 to 68 s each on 16 vCPUs (AMD EPYC).", "RPBE single point on a slab in our DFT code, with a search for lower electronic states, 2 runs (76 to 82 atoms): 35 to 67 s each on 16 vCPUs (AMD EPYC, Intel Xeon).", "rev-vdW-DF2 force constants of an adsorbate by finite differences in our DFT code (82 atoms): 468 s on 16 vCPUs (AMD EPYC)."]}